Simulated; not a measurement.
{"formula": "Cd4TeSe3", "space_group": "Pmm2", "property": "orbital make-up of the electronic states", "method": {"name": "r²SCAN+rVV10, with Löwdin's projections of the states", "program": "our DFT code", "known_error": "In our tests on 61 crystals, our DFT code and VASP agreed within 0.05 eV on a centre and 1 point on a share nine times in ten, but another choice of orbitals often changes a share by 10 to 60% of itself, and typically moves a centre by 0.1 eV, or by 0.3 for an early metal's d and 0.7 for a metal's p."}, "notes": ["Our DFT code projects the states on free atoms' orbitals, made orthogonal by Löwdin's method, and our own script averages over energy, so counts and shares are approximate.", "A shell's centre is the mean energy of the middle 80% of its filled states, over all its element's atoms, and its marks are the means around their 10% and 90% points. Its count includes its share of the bonds, so a formally empty shell has one too.", "In our tests against measurement (in arXiv:1505.05245 and arXiv:2007.11150), r²SCAN put the d states of Zn and Cd 1.6 to 3.2 eV too high.", "Energies are from the valence-band top, and states are counted down to −17 eV. A shell may have gaps between its marks, so its centre is a mean and needn't be a level. Weight in a distant band can pull a mark far out, and the centre too.", "The shares of the highest filled and the lowest empty state are means over any states that are degenerate with them. Those within 0.3 eV can differ, since a flatter band nearby can outweigh that state.", "These states are calculated without spin–orbit coupling, which would split Se 4p and Te 5p.", "The remaining notes are on the crystal's structure and ground state.", "Without spin–orbit coupling, a narrow gap in r²SCAN+rVV10 of a compound of Sb, Te, Hg or Tl can be too wide as well as too narrow.", "With spin–orbit coupling a gap in r²SCAN+rVV10 is usually too narrow, so it needn't be nearer the real one than the gap without."], "caution": "Some of these results are doubtful; see the notes after them.", "values": {"filled_shells": {"Cd 4d": {"electrons_per_atom": 10.0, "centre_eV": -8.15, "lower_mark_eV": -8.4, "upper_mark_eV": -7.8}, "Te 5s": {"electrons_per_atom": 1.9, "centre_eV": -10.67, "lower_mark_eV": -11.0, "upper_mark_eV": -7.0}, "Te 5p": {"electrons_per_atom": 5.1, "centre_eV": -1.83, "lower_mark_eV": -4.4, "upper_mark_eV": -0.6}, "Se 4p": {"electrons_per_atom": 5.2, "centre_eV": -2.29, "lower_mark_eV": -4.8, "upper_mark_eV": -0.9}}, "shares_within_0.3_eV_of_the_valence_band_top_percent": {"Te 5p": 56, "Se 4p": 37, "Cd 4d": 5, "the rest": 3}, "shares_within_0.3_eV_of_the_conduction_band_bottom_percent": {"Se 4p": 7, "Te 5s": 6, "Te 5p": 3, "the rest": 84}, "shares_of_the_highest_filled_state_percent": {"Te 5p": 63, "Se 4p": 30, "Cd 4d": 5, "the rest": 2}, "shares_of_the_lowest_empty_state_percent": {"Te 5s": 7, "the rest": 93}}, "structure": {"cell": {"a": 4.392, "b": 8.785, "c": 6.19}, "sites": [["Cd", "1a", 0, 0, 0], ["Cd", "1b", 0, 0.5, 0.0378], ["Cd", "2h", 0.5, 0.2617, 0.5376], ["Te", "1c", 0.5, 0, 0.2791], ["Se", "1d", 0.5, 0.5, 0.2778], ["Se", "2g", 0, 0.2586, 0.7787]], "relaxed_in": "r²SCAN+rVV10", "starting_structure": "a calculated one from the Materials Project"}, "ground_state": {"method": "r²SCAN+rVV10", "program": "our DFT code", "energy_above_hull_meV_per_atom": 8, "magnetic_order": "none"}, "notes_on_the_results": {"notes": ["At the conduction-band bottom the band is so light that few k-points lie near it, so the shares within 0.3 eV of it may be off by 10 points.", "The rest of the states lies in shells that aren't named, such as most elements' outer s, or in no orbital, as between the atoms. At the conduction-band bottom it is so large that the named shells are a poor description. Most metals' empty p shells aren't projected on, so their neighbours' counts and shares take in part of that weight."]}, "run_times": {"this_property": ["Our DFT code, r²SCAN+rVV10 single point with density of states (8 atoms, 140 k-points, 819-point k-mesh for the density of states): 33 s on 16 vCPUs (AMD EPYC)."]}}